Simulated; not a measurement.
{"formula": "Sr2CuO3", "space_group": "Immm", "property": "barrier to an ion's migration", "of": {"ion": "Sr", "charge": 2, "mechanism": "vacancy", "path": "the easiest"}, "method": {"name": "HSE06 in a supercell, on paths from nudged elastic bands in the learned potential PET-OMat", "program": "The DFT code, with UPET 0.3.1 and ASE 3.30 for the paths", "known_error": "In our tests on 21 barriers of charged defects in insulators, nearly all of them vacancies, HSE06 missed the measured one by 0.16 eV on average and was too low in 17, where r²SCAN missed by 0.13 eV; none of those tests was on a magnet."}, "notes": ["The barrier is the least energy, above the lowest form of one isolated vacancy, at which the hops that were found join into an endless path. The energy to make the vacancy, its binding to other defects, and zero-point motion are left out.", "The supercell has 96 atoms and repeats every 10.5 Å, with the crystal's lattice held. The vacancy is made by removing Sr²⁺, against a uniform background charge, so no polaron goes with it. The lattice is r²SCAN's, and HSE06's own could give another barrier. The potential has no notion of charge, so its own energies may be those of another charge.", "The potential's own values and the size corrections come from structures that the learned potential PET-OMat relaxed and DFT didn't. The potential was trained on PBE, and has no notion of charge.", "Each energy has its own size correction, for the strain between the defect and its periodic copies, which the potential finds in a cell of 288 atoms. By a sum over point charges, the charge's interaction with its copies makes the barrier too high by about 0.6 eV divided by the static permittivity, which wasn't calculated.", "HSE06 samples the supercell's whole zone with one special k-point.", "Fixed settings of the search for hops, unless a run says otherwise: BFGS relaxes the defect's forms to 0.015 eV/Å or for 150 steps, whichever comes first. A band starts with 5 to 9 images between its ends, and has springs of 1 eV/Å² and the improved tangent. FIRE moves it to 0.3 eV/Å or for 25 steps, and then, with its top image climbing and looser limits for the others, to 0.04 eV/Å or for 80 steps. A band that passes a resting place is split there. A top image that hasn't settled is then moved on its own, by BFGS. A hop is given up if its ends relax to other places, if over 0.12 eV/Å is left on its top image, or if an atom jumps over 2.2 Å between images. In a larger cell BFGS relaxes each form and saddle to 0.01 eV/Å or for 110 steps, with a saddle kept from moving along its band. Any band still running 120 minutes into the search is stopped, and so is any relaxation at 180 minutes.", "Fixed settings of DFT's correction of a hop: it takes up to 10 quasi-Newton steps, which start from the potential's force constants and move no atom over 0.2 Å. They end once the next is predicted to change the energy by under 0.02 eV, or 0.06 after the last that is allowed, and that change is added. A saddle whose first forces reach 0.15 eV/Å (rms) is also tested by a step off it, if any step is left. HSE06 takes its own such steps after the semilocal functional's, from that one's geometry and force constants wherever it has settled the cell.", "The remaining notes are on the crystal's structure and ground state.", "r²SCAN can choose the wrong magnetic order, or give one to a crystal that really has none."], "caution": "Some of these results are doubtful; see the notes after them.", "values": {"barrier_eV": 1.28, "path_crosses_the_crystal": "along a", "hops_calculated_in_DFT": [{"between": "two Sr sites", "length_Å": 3.51, "direction": "along a", "saddle_above_the_lowest_form_eV": 1.28}], "neighbours_of_the_moving_ion": {"at_the_limiting_saddle": "5 O at 2.29 to 2.64 Å and 2 Cu at 3.06 Å", "nearest_other_atom_there": "Sr at 3.06 Å", "nearest_O_there_had_they_not_moved": "1.99 to 2.69 Å", "nearest_O_when_it_is_on_its_lattice_site": "7 at 2.51 to 2.63 Å"}, "size_correction_in_the_barrier_eV": -0.08, "by_the_learned_potential_alone": {"barrier_eV": 1.46, "energies_along_the_limiting_hop_without_size_correction_eV": [0.0, 0.31, 0.92, 1.39, 1.54, 1.39, 0.92, 0.31, 0.0], "limiting_hop_bows_by_Å": 0.5}}, "structure": {"cell": {"a": 3.51, "b": 3.915, "c": 12.64}, "sites": [["Sr", "4i", 0, 0, 0.3528], ["Cu", "2a", 0, 0, 0], ["O", "2d", 0.5, 0, 0.5], ["O", "4i", 0, 0, 0.1544]], "relaxed_in": "r²SCAN", "starting_structure": "a measured one from the Crystallography Open Database"}, "ground_state": {"method": "r²SCAN", "program": "dft", "energy_above_hull_meV_per_atom": 0, "magnetic_order": "antiferromagnetic"}, "notes_on_the_results": {"notes": ["For comparison, r²SCAN by the DFT code puts the limiting saddle 1.42 eV above the same form of the vacancy, with the same correction for the cell's size, where HSE06 has 1.28.", "The supercell's net moment is 0.0 μB with the vacancy at rest, and 0.0 at the saddle. Each was started from one pattern of spins, and other states of the spins or orbitals, which weren't searched, could shift the barrier.", "On the vacancy as r²SCAN had relaxed it, HSE06 found forces of 0.12 eV/Å (rms), and took 1 step, which moved atoms by up to 0.03 Å. On the saddle as r²SCAN had relaxed it, HSE06 found forces of 0.14 eV/Å (rms), and took 1 step, which moved atoms by up to 0.02 Å.", "HSE06's barrier was sought only for the easiest path. In the semilocal functional, the easiest path takes 1.42 eV, and joining hops into one network in all three directions takes 2.44 eV, by a calculation that rests partly on structures which only the potential relaxed.", "To the potential this lattice is squeezed, with a mean pressure of 2.9 GPa, which can shift its own values. PET-OMat takes no spins as input, and learned mostly from parallel ones.", "In the supercell the potential has 1.54 eV for the saddle that limits its own easiest path, and on the same structures, with no atom moved, a second potential, MACE-MPA-0, has 1.55 eV.", "The search follows a limited number of forms and hops, and can miss a lower path. Of 6 candidate hops, 4 were followed to a saddle.", "The remaining notes are on the crystal's structure and ground state.", "Without a U, the gap in r²SCAN of a compound with moments on an open d shell can be several times too narrow."]}, "run_times": {"this_property": ["PBEsol+U single point, 2 runs (12 atoms, 20 k-points, spin-polarised): 4 to 7 s each on 4 vCPUs (AMD EPYC).", "PBEsol+U search for the lowest filling of the orbitals (12 atoms, 20 k-points, spin-polarised, light settings): 6 s on 4 vCPUs (Intel Xeon 6975P-C).", "HSE06 single point, 6 runs (spin-polarised): from 76 s (12 atoms, 32 k-points) to 25 min (95 atoms, 1 k-point, charged cell) on 16 vCPUs (AMD EPYC), summing to 96 min.", "r²SCAN single point (12 atoms, 32 k-points, spin-polarised): 6 s on 4 vCPUs (AMD EPYC).", "r²SCAN single point, 5 runs (95 atoms, 1 k-point, spin-polarised, charged cell): 27 to 29 s each on 16 vCPUs (AMD EPYC), summing to 2.3 min.", "The learned potential PET-OMat, relaxations and nudged elastic bands for a vacancy's hops (95 atoms, at least 4 paths, minima and saddles relaxed again with 287 atoms): 3.2 min on 16 vCPUs (AMD EPYC).", "The learned potential PET-OMat, finite-difference Hessian to precondition DFT's steps, 2 runs (95 atoms): 76 s each on 4 vCPUs (AMD EPYC).", "Together these used 27 vCPU-hours."]}}